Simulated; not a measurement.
{"film": "amorphous In–Ga–Zn oxide (In:Ga:Zn = 1:1:2)", "defect": "one added H", "series": "Added H atoms in amorphous In–Ga–Zn oxide (In:Ga:Zn = 1:1:2), from site to site", "method": "Plane-wave PAW DFT in our DFT code, at the one k-point (¼, ¼, ¼) and at the film's own fixed lattice. r²SCAN found the structures, with the middle of a smooth cutoff at 330 eV in the searches and then at 540 eV. HSE06, DD-PBE0 and HISS are single points at those structures, at 510 eV. DD-PBE0 has 1/ε∞ = 0.28 of exact exchange, by the film's calculated ε∞, and HISS is a double range-separated hybrid. An even number of electrons was relaxed without spin, and then tested for a lower magnetic state in r²SCAN, but in the hybrids only at saddles with a narrow gap. \"HSE06, relaxed\" is no single point, but has each structure converged again in HSE06. At each charge DFT relaxed starting structures about the site, and for a full shell that stayed there a learned potential proposed more. The lowest form at the site was taken, which needn't be the lowest in the cell. Where hops were searched, it then settled, step by step, into any lower minimum that it reaches with its electrons kept, either over less than 0.2 eV or, if that minimum is no hop away, by a way no higher than its lowest hop. Values are for the settled form unless they say otherwise. H was searched throughout one sphere, of radius 3.5 Å about an O, so its forms lie at different places. At +1 it's a hydroxyl. At −1 it was searched as H⁻ on metal, and separately as a hydroxyl beside two electrons that metals trap within 4.2 Å of the H, and a level takes the lower of those in each method unless it says otherwise. That second search mostly began by drawing two metals together as the O between them made way. It had no learned potential, hops or settling, so how fast its form arises is unknown, and charge 0 wasn't started from it. A hop moves an O or H by over 1.5 Å to another site, or changes what an H is bonded to. It keeps any trapped electrons at every minimum and saddle on its way, and in r²SCAN has a barrier back of at least 0.15 eV. Its barrier is r²SCAN's highest saddle over the start, with no zero-point energy or correction for images. Where it has several, those within 0.1 eV of that one were tested too, and some lower ones, as where its prefactor is large. Its rate adds the waiting time over any of them that lengthens the wait by a quarter or more in some method. An untested one may still be the slowest. A rate is along that one way, and counts no time in any minimum but the start. A hop's end may fall further. A single hop may be undone, so these aren't the activation energies of diffusion. Climbing-image nudged elastic bands (NEBs) ran towards the likeliest neighbouring minima. A saddle was sought at each hump, and any that converged was relaxed down both sides, until saddles, or NEBs with no hump, joined the two ends, or a few rounds had run. The lowest hops found are given, with each sort of end in turn. Rates are from harmonic transition-state theory with quantum modes and no thermal expansion, times Skodje and Truhlar's tunnelling factor for a parabolic barrier. A prefactor is one saddle's rate divided by exp(−barrier/kT), so it includes the zero-point energy, which the barrier leaves out. Every method's rate has r²SCAN's prefactor, in which any other mode within 15 cm⁻¹ of zero counts as 15. The modes are the whole cell's, at the lower cutoff. Structures and charges are r²SCAN's. In, Ga and Zn count as bonded to O within 2.65, 2.35 and 2.5 Å, and to H within 2.45, 2.2 and 2.25. A bond to O is broken or made if it passes that by 0.15 Å on both sides. Coordinates are in Å from the O, the vacant site, the H or the middle of two H.", "film's_making": "The film is modelled by 8 cubic, periodic and stoichiometric cells of 162 atoms, with no surface and no hydrogen of their own. A learned potential cooled each from a melt, at 30 K/ps from 1,900 to 700 K, at no pressure. Most compositions were cooled more slowly, but those like this one then tend to crystallise. r²SCAN relaxed the cells to zero pressure, though a cube keeps a shear stress of about 1 GPa, and aged them: it put a vacancy (neutral, and +2) or a proton at each O, or a hydride beside each metal atom, relaxed, undid that and relaxed again, and kept any form that was over 0.04 eV lower with no O–O or metal–metal bond. A wider search can still find lower ones. A sputtered or ALD film isn't made so, and its structure may differ.", "known_errors": "At 34 sites r²SCAN's search was repeated with twice the effort and another seed. Of their 50 lowest barriers, 37 stayed within 0.05 eV. The rest moved by a median of 24%, and three several-fold, mostly as the defect began in another form. At the full cutoff and with opposite finite differences, 12 hops' r²SCAN prefactors moved by 0.08 of a decade (root mean square; 20%), but the harmonic approximation itself wasn't tested. Converged again in cells eight times as large, in r²SCAN at the lower cutoff, 61 barriers moved by 0.10 eV (root mean square; 12% of their mean), and most where the defect rearranges the film widely. Nine more had saddles whose filled level lay over r²SCAN's conduction edge or within 0.3 eV of it, and at least four of those ionised. Even with their electrons kept at the defect, the nine fell by 25% on average (17% in HSE06 at those structures), and two by over 75%. At the same structures, 31 r²SCAN barriers differed in VASP by 0.05 eV (root mean square; 6%). Against the RPA at the same structures, 36 barriers of defects with H were on average 12% lower in r²SCAN, and 7 to 8% in HSE06 and DD-PBE0, while HISS's scattered by 12%. For 24 of bare vacancies, the root mean square difference was 5% in HSE06 and DD-PBE0, 10% in r²SCAN and 14% in HISS. ", "lab_check": "We found no measurement of single hops in a film, or of H⁻'s, so only H⁺'s long-range diffusion was tested. For H⁺ in crystalline In₂O₃, HSE06's diffusivity at 450 °C was 6 times the measured one, within our bar of 30 times, but its activation energy was 44% (0.21 eV) too high, which misses our bar of 25%. In amorphous InGaZnO₄, HSE06's diffusivity (a geometric mean of eight cells) was off from four measured ones by a factor of 12 (from the logarithms' root mean square), within the bar of 30, being about 12 times too low at 100 °C and 19 times too high at 400. Its activation energy was 54% (0.44 eV) over the slope through those four, which misses the bar of 25%, and the other methods' were 46 to 68% over. The search was widened after the first comparison, in which HSE06 had a factor of 14 and 61%. The four are from one study, by way of a later paper's figure, of films rich in H whose ratio we took to be 1:1:1, and don't lie on one line: deuterium's slope up to 200 °C is 0.89 eV, and H's from 300 °C is 1.29. In crystalline ZnO, where we set no bar as measured slopes disagree, HSE06's diffusivity at 300 °C was about 85 times two measured ones, which traps may lower. Models of films' anneals and transistors' drift that were built on like calculations have missed their tests against measurements.", "cell": {"atoms": "In18 Ga18 Zn36 O90", "side_Å": 12.73, "film's_density_g/cm³": 5.67}, "site": "cell 4, site 83, an O that was chosen at random, apart from its cell's others", "charges": [{"charge": "+1", "start": {"hydrogen_is": "a hydroxyl", "hydrogen": [{"nearest_O_Å": 0.968, "next_O_Å": 2.6, "between_those_O_Å": 3.44, "nearest_O's_metals": "Ga at 1.91 Å (4 O), Zn at 2.00 Å (4 O)", "Bader_charge_e": 0.6}]}, "search": "27 relaxations at neighbouring places, 61 NEBs and 57 saddles", "hops": [{"hop": "the proton moves to another O", "saddles_on_the_way": 3, "at_the_highest": "a rearrangement on the way", "H_moves_Å": [3.1], "film's_change": {"furthest_move": "Zn by 1.06 Å", "move_over_0.5_Å": "2 Zn and 1 O", "bonds_broken": "2 Zn–O", "bonds_made": "1 In–O and 3 Zn–O"}, "saddle": {"its_unstable_mode_moves_most": "Zn", "hydrogen": [{"nearest_O_Å": 0.984, "next_O_Å": 1.84, "between_those_O_Å": 2.71, "nearest_O's_metals": "Ga at 1.91 Å (4 O), Zn at 1.99 Å (4 O)", "Bader_charge_e": 0.59}], "atoms_within_3.5_Å_of_the_moving_H_xyz": "H 0.00 0.00 0.00; O -0.21 0.12 0.95; O -0.38 -0.95 -1.53; Ga 1.12 -1.10 1.58; Zn -0.63 2.05 0.71; O -1.07 1.84 -1.25; In -1.37 -2.14 0.01; Ga -1.75 0.24 -1.84; O 0.57 -2.59 0.60; O 1.86 2.18 0.01; O 2.70 -0.68 0.83; O -2.91 -0.66 -0.61; In 1.15 2.25 -1.94; In 1.31 -1.41 -2.58; O 2.34 0.36 -2.18", "imaginary_wavenumber_cm⁻¹": 88}, "end": {"hydrogen_is": "a hydroxyl", "hydrogen": [{"nearest_O_Å": 0.966, "next_O_Å": 2.61, "between_those_O_Å": 3.39, "nearest_O's_metals": "Zn at 2.14 Å (5 O), In at 2.18 Å (6 O), In at 2.37 Å (6 O)", "Bader_charge_e": 0.57}]}, "end_over_the_start_eV": {"r²SCAN": 0.0, "HSE06": 0.04, "DD-PBE0": 0.02, "HISS": -0.03, "HSE06, relaxed": 0.03}, "barrier_eV": {"r²SCAN": 0.63, "HSE06": 0.67, "DD-PBE0": 0.68, "HISS": 0.72, "HSE06, relaxed": 0.67}, "barrier's_range_across_methods": {"eV": 0.09, "percent_of_their_mean": 13}, "zero-point_change_eV": 0.01, "rates": {"100 °C": {"prefactor_THz": 3.1, "log10_of_the_rate_per_second": {"r²SCAN": 3.9, "HSE06": 3.4, "DD-PBE0": 3.3, "HISS": 2.8, "HSE06, relaxed": 3.4}, "range_in_decades": 1.2, "H's_rate_over_D's": 1.0}, "250 °C": {"prefactor_THz": 3.2, "log10_of_the_rate_per_second": {"r²SCAN": 6.4, "HSE06": 6.0, "DD-PBE0": 6.0, "HISS": 5.6, "HSE06, relaxed": 6.0}, "range_in_decades": 0.8, "H's_rate_over_D's": 1.0}, "400 °C": {"prefactor_THz": 3.1, "log10_of_the_rate_per_second": {"r²SCAN": 7.8, "HSE06": 7.5, "DD-PBE0": 7.4, "HISS": 7.1, "HSE06, relaxed": 7.5}, "range_in_decades": 0.7, "H's_rate_over_D's": 1.0}}}, {"hop": "the proton moves to another O", "saddles_on_the_way": 2, "H_moves_Å": [3.39], "film's_change": {"furthest_move": "Zn by 0.55 Å", "move_over_0.5_Å": "1 Zn", "bonds_broken": "2 Zn–O", "bonds_made": "1 In–O and 2 Zn–O"}, "saddle": {"its_unstable_mode_moves_most": "H", "hydrogen": [{"nearest_O_Å": 1.226, "next_O_Å": 1.26, "between_those_O_Å": 2.48, "nearest_O's_metals": "Ga at 1.92 Å (4 O), In at 2.15 Å (5 O), Zn at 2.22 Å (4 O)", "Bader_charge_e": 0.62}], "atoms_within_3.5_Å_of_the_moving_H_xyz": "H 0.00 0.00 0.00; O -0.29 -0.95 0.71; O 0.22 0.92 -0.83; Ga -0.66 -2.02 -0.84; Ga 0.26 2.39 0.23; O -1.66 -0.77 -1.72; Ga -0.70 0.63 -2.45; O -0.77 2.02 1.79; O 1.03 -2.44 -1.34; In 1.08 -2.10 1.93; Zn -1.72 -0.94 2.41; O 1.78 2.28 1.33; O -2.76 1.70 -0.47; Ga 0.85 1.58 2.78; O 1.41 -0.11 3.10; In -3.42 -0.24 -0.68", "imaginary_wavenumber_cm⁻¹": 975}, "end": {"hydrogen_is": "a hydroxyl", "hydrogen": [{"nearest_O_Å": 0.975, "next_O_Å": 2.07, "between_those_O_Å": 2.96, "nearest_O's_metals": "Ga at 1.96 Å (4 O), In at 2.21 Å (5 O), Zn at 2.22 Å (4 O)", "Bader_charge_e": 0.6}]}, "end_over_the_start_eV": {"r²SCAN": 0.3, "HSE06": 0.34, "DD-PBE0": 0.32, "HISS": 0.28, "HSE06, relaxed": 0.33}, "barrier_eV": {"r²SCAN": 0.85, "HSE06": 0.9, "DD-PBE0": 0.9, "HISS": 0.91, "HSE06, relaxed": 0.9}, "barrier's_range_across_methods": {"eV": 0.06, "percent_of_their_mean": 6}, "zero-point_change_eV": -0.09, "rates": {"100 °C": {"prefactor_THz": 23.0, "log10_of_the_rate_per_second": {"r²SCAN": 1.9, "HSE06": 1.2, "DD-PBE0": 1.1, "HISS": 1.1, "HSE06, relaxed": 1.2}, "range_in_decades": 0.7, "H's_rate_over_D's": 5.2}, "250 °C": {"prefactor_THz": 6.4, "log10_of_the_rate_per_second": {"r²SCAN": 4.6, "HSE06": 4.1, "DD-PBE0": 4.1, "HISS": 4.1, "HSE06, relaxed": 4.1}, "range_in_decades": 0.5, "H's_rate_over_D's": 3.2}, "400 °C": {"prefactor_THz": 3.3, "log10_of_the_rate_per_second": {"r²SCAN": 6.1, "HSE06": 5.8, "DD-PBE0": 5.8, "HISS": 5.7, "HSE06, relaxed": 5.8}, "range_in_decades": 0.4, "H's_rate_over_D's": 2.5}}}, {"hop": "the proton moves to another O", "saddles_on_the_way": 2, "at_the_highest": "H turns on its O", "H_moves_Å": [4.45], "film's_change": {"furthest_move": "Zn by 0.56 Å", "move_over_0.5_Å": "1 Zn", "bonds_broken": "2 Zn–O", "bonds_made": "1 In–O and 2 Zn–O"}, "saddle": {"its_unstable_mode_moves_most": "H", "hydrogen": [{"nearest_O_Å": 0.985, "next_O_Å": 1.94, "between_those_O_Å": 2.76, "nearest_O's_metals": "Ga at 1.89 Å (4 O), Ga at 1.99 Å (4 O)", "Bader_charge_e": 0.61}], "atoms_within_3.5_Å_of_the_moving_H_xyz": "H 0.00 0.00 0.00; O 0.80 0.34 -0.46; O -1.88 0.46 0.20; Ga 0.12 -0.55 -2.09; Ga 1.26 1.48 0.97; O -0.65 -1.83 -1.01; O 0.17 0.89 2.39; O 0.53 -2.29 1.57; Zn -1.79 1.25 1.87; In -2.51 -1.48 -0.04; Zn -0.21 2.50 -1.62; O -0.67 0.91 -2.80; Ga 0.32 -3.08 -0.07; O 0.75 3.07 0.32; Zn -2.94 1.67 -0.70", "imaginary_wavenumber_cm⁻¹": 292}, "end": {"hydrogen_is": "a hydroxyl", "hydrogen": [{"nearest_O_Å": 1.004, "next_O_Å": 1.69, "between_those_O_Å": 2.68, "nearest_O's_metals": "Zn at 1.90 Å (4 O), Zn at 1.91 Å (4 O), In at 2.17 Å (5 O)", "Bader_charge_e": 0.62}]}, "end_over_the_start_eV": {"r²SCAN": 0.85, "HSE06": 0.84, "DD-PBE0": 0.82, "HISS": 0.76, "HSE06, relaxed": 0.84}, "barrier_eV": {"r²SCAN": 1.08, "HSE06": 1.12, "DD-PBE0": 1.1, "HISS": 1.06, "HSE06, relaxed": 1.12}, "barrier's_range_across_methods": {"eV": 0.06, "percent_of_their_mean": 6}, "zero-point_change_eV": 0.02, "rates": {"100 °C": {"prefactor_THz": 2.1, "log10_of_the_rate_per_second": {"r²SCAN": -2.2, "HSE06": -2.7, "DD-PBE0": -2.5, "HISS": -2.0, "HSE06, relaxed": -2.8}, "range_in_decades": 0.8, "H's_rate_over_D's": 1.3}, "250 °C": {"prefactor_THz": 2.3, "log10_of_the_rate_per_second": {"r²SCAN": 2.0, "HSE06": 1.6, "DD-PBE0": 1.8, "HISS": 2.2, "HSE06, relaxed": 1.6}, "range_in_decades": 0.6, "H's_rate_over_D's": 1.3}, "400 °C": {"prefactor_THz": 2.4, "log10_of_the_rate_per_second": {"r²SCAN": 4.3, "HSE06": 4.0, "DD-PBE0": 4.1, "HISS": 4.5, "HSE06, relaxed": 4.0}, "range_in_decades": 0.5, "H's_rate_over_D's": 1.3}}}]}, {"charge": "−1", "start": {"hydrogen_is": "H on metal", "hydrogen": [{"nearest_O_Å": 2.488, "its_metals": "Zn at 1.66 Å (4 O), Zn at 1.68 Å (4 O)", "Bader_charge_e": -0.44}]}, "search": "40 relaxations at neighbouring places, 17 NEBs and 19 saddles", "ionising": "It can give electrons to the conduction band, as it becomes a hydroxyl. In r²SCAN the lowest such way found has its top 0.81 eV over the start. That is only an upper bound, and has no rate, since the band lies well over its true edge at this k-point. That way is lower than any hop that was found at this charge, so in r²SCAN it would probably ionise first.", "hops": [{"hop": "H moves among the metals", "saddles_on_the_way": 1, "H_moves_Å": [2.96], "film's_change": {"furthest_move": "O by 1.30 Å", "move_over_0.5_Å": "3 O and 1 Zn", "bonds_broken": "1 Ga–O and 1 Zn–O", "bonds_made": "2 Zn–O"}, "saddle": {"its_unstable_mode_moves_most": "H", "hydrogen": [{"nearest_O_Å": 2.276, "its_metals": "Ga at 1.64 Å (4 O)", "Bader_charge_e": -0.46}], "atoms_within_3.5_Å_of_the_moving_H_xyz": "H 0.00 0.00 0.00; Ga -1.22 -0.97 0.51; O 1.84 0.16 -1.33; O -1.32 0.24 2.01; O -0.30 -2.32 -0.63; Ga 0.96 -1.40 -1.74; Zn 0.82 2.00 -1.39; O -2.57 0.08 -0.34; Zn 2.49 0.33 0.67; Zn -1.87 1.66 0.75; O -0.51 2.80 -0.04; O 2.23 -1.54 1.08; O 2.14 2.28 1.00; Zn -0.66 0.46 -3.36; O -2.07 -2.38 1.49; O -0.02 -1.28 -3.25", "imaginary_wavenumber_cm⁻¹": 140}, "end": {"hydrogen_is": "H on metal", "hydrogen": [{"nearest_O_Å": 2.418, "its_metals": "Ga at 1.63 Å (4 O), Zn at 2.21 Å (4 O)", "Bader_charge_e": -0.45}]}, "end_over_the_start_eV": {"r²SCAN": 1.2, "HSE06": 1.27, "DD-PBE0": 1.29, "HISS": 1.33, "HSE06, relaxed": 1.27}, "barrier_eV": {"r²SCAN": 1.37, "HSE06": 1.37, "DD-PBE0": 1.38, "HISS": 1.36, "HSE06, relaxed": 1.38}, "barrier's_range_across_methods": {"eV": 0.02, "percent_of_their_mean": 1}, "zero-point_change_eV": -0.01, "rates": {"100 °C": {"prefactor_THz": 15.0, "log10_of_the_rate_per_second": {"r²SCAN": -5.4, "HSE06": -5.4, "DD-PBE0": -5.4, "HISS": -5.2, "HSE06, relaxed": -5.5}, "range_in_decades": 0.2, "H's_rate_over_D's": 1.1}, "250 °C": {"prefactor_THz": 15.0, "log10_of_the_rate_per_second": {"r²SCAN": -0.1, "HSE06": 0.0, "DD-PBE0": -0.1, "HISS": 0.0, "HSE06, relaxed": -0.1}, "range_in_decades": 0.2, "H's_rate_over_D's": 1.1}, "400 °C": {"prefactor_THz": 15.0, "log10_of_the_rate_per_second": {"r²SCAN": 2.9, "HSE06": 2.9, "DD-PBE0": 2.9, "HISS": 3.0, "HSE06, relaxed": 2.8}, "range_in_decades": 0.1, "H's_rate_over_D's": 1.1}}, "notes": ["In HISS there is little or no barrier back, so the end wouldn't last."]}, {"hop": "from H on metal to a hydroxyl", "saddles_on_the_way": 1, "H_moves_Å": [1.99], "film's_change": {"furthest_move": "Zn by 1.01 Å", "move_over_0.5_Å": "2 Zn", "bonds_broken": "4 Zn–O", "bonds_made": "1 Zn–O"}, "saddle": {"its_unstable_mode_moves_most": "H", "hydrogen": [{"nearest_O_Å": 1.466, "its_metals": "Zn at 1.60 Å (2 O)", "Bader_charge_e": 0.03}], "atoms_within_3.5_Å_of_the_moving_H_xyz": "H 0.00 0.00 0.00; O -0.48 1.00 0.96; Zn 1.42 -0.30 -0.66; Zn -1.58 -0.33 1.82; In -1.15 2.02 -0.84; Zn -0.30 -1.21 -2.37; O -0.82 0.74 -2.51; O -2.08 -1.85 0.59; O 2.43 0.29 1.82; O -0.19 -1.80 2.49; O 0.79 2.81 -1.05; O 2.42 -2.00 -0.36; In 0.86 1.44 2.73; O -3.10 0.21 -0.89; O 3.08 0.55 -1.12", "imaginary_wavenumber_cm⁻¹": 1054}, "end": {"hydrogen_is": "a hydroxyl", "hydrogen": [{"nearest_O_Å": 0.978, "next_O_Å": 2.62, "between_those_O_Å": 3.04, "nearest_O's_metals": "Zn at 2.00 Å (5 O), In at 2.28 Å (6 O), In at 2.37 Å (5 O)", "Bader_charge_e": 0.51}], "trapped_electrons": {"of_the_highest_filled_level": "Zn with 2 O has 22% (and gains 0.69 e), Zn with 4 O has 14% (and gains 0.29 e)", "closest_of_those_metals": "Zn–Zn at 2.36 Å, against 2.95 in the perfect film"}}, "end_over_the_start_eV": {"r²SCAN": 0.75, "HSE06": 0.8, "DD-PBE0": 0.84, "HISS": 0.94, "HSE06, relaxed": 0.79}, "barrier_eV": {"r²SCAN": 1.5, "HSE06": 1.64, "DD-PBE0": 1.67, "HISS": 1.76, "HSE06, relaxed": 1.63}, "barrier's_range_across_methods": {"eV": 0.26, "percent_of_their_mean": 16}, "zero-point_change_eV": -0.04, "rates": {"100 °C": {"prefactor_THz": 220.0, "log10_of_the_rate_per_second": {"HSE06": -7.8, "DD-PBE0": -8.3, "HISS": -9.4, "HSE06, relaxed": -7.7}, "range_in_decades": 1.8, "H's_rate_over_D's": 2.8}, "250 °C": {"prefactor_THz": 120.0, "log10_of_the_rate_per_second": {"HSE06": -1.7, "DD-PBE0": -2.0, "HISS": -2.8, "HSE06, relaxed": -1.6}, "range_in_decades": 1.3, "H's_rate_over_D's": 1.9}, "400 °C": {"prefactor_THz": 100.0, "log10_of_the_rate_per_second": {"HSE06": 1.7, "DD-PBE0": 1.5, "HISS": 0.8, "HSE06, relaxed": 1.8}, "range_in_decades": 1.0, "H's_rate_over_D's": 1.7}}, "notes": ["At the saddle, in r²SCAN, the highest filled level lies over the conduction edge or within 0.3 eV of it, so in a larger cell the band may take its electrons.", "At the end, in r²SCAN and HSE06, the highest filled level lies over the conduction edge or within 0.3 eV of it, so in a larger cell the band may take its electrons."]}]}], "note_on_the_runs": "A run of rough relaxations has up to four, with the time of all and the steps of the longest.", "run_times": ["rough r²SCAN relaxations of a search, in our DFT code, 19 runs (163 atoms): 123 to 590 s each on 8 vCPUs (AMD EPYC).", "rough r²SCAN bands, with their saddles and descents, in our DFT code, 78 runs (163 atoms): 122 to 2,217 s each on 8 vCPUs (AMD EPYC).", "r²SCAN saddle search and single point, in our DFT code, 6 runs (163 atoms): 259 to 318 s each on 8 vCPUs (AMD EPYC).", "single points in HSE06, DD-PBE0, HISS, with the search for lower states, in our DFT code, 10 runs (163 atoms): 36 to 95 s each on one H200.", "HSE06 saddle search and single point, in our DFT code, 5 runs (163 atoms): 26 to 30 s each on one H200.", "r²SCAN relaxation and single point, in our DFT code, 5 runs (163 atoms): 231 to 263 s each on 8 vCPUs (AMD EPYC).", "HSE06 relaxation and single point, in our DFT code, 5 runs (163 atoms): 22 to 25 s each on one H200.", "the whole cell's rough r²SCAN force constants, by finite differences, in our DFT code, 7 runs (163 atoms): 159 to 201 s each on one H200."]}